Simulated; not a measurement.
{"formula": "Y3Mg3PtCuAg", "space_group": "P-6", "property": "plasma frequency and Fermi velocity", "method": {"name": "r²SCAN", "program": "The DFT code and BoltzTraP2 26.3.1", "known_error": "In our tests on 28 metals, its plasma frequencies missed the measured ones by 13% in the median and were mostly too high, most of all in the magnets Fe and FeSn, at 1.7 and 2.6 times the measured."}, "notes": ["BoltzTraP2 interpolated the bands from 833 irreducible k-points. The sums over the Fermi surface are at 300 K, without spin–orbit coupling. The plasma frequency is Drude's, unscreened. All electrons are taken to have one mean free path λ, which isn't calculated. Correlations that make electrons heavier are left out."], "structure": {"cell": {"a": 7.624, "c": 3.946}, "sites": [["Y", "3j", 0.3137, 0.0689, 0], ["Mg", "3k", 0.092, 0.6659, 0.5], ["Pt", "1b", 0, 0, 0.5], ["Cu", "1c", "1/3", "2/3", 0], ["Ag", "1f", "2/3", "1/3", 0.5]], "relaxed_in": "r²SCAN", "starting_structure": "a calculated one from the Open Quantum Materials Database"}, "values": {"plasma_frequency_eV": 3.91, "rms_fermi_velocity_1e5_m_per_s": 4.02, "resistivity_times_mean_free_path_1e-16_ohm_m2": 14.2, "lowest_plasma_frequency_eV": 3.39, "highest_plasma_frequency_eV": 4.77, "resistivity_times_mean_free_path_along_best_axis_1e-16_ohm_m2": 9.19, "resistivity_times_mean_free_path_along_worst_axis_1e-16_ohm_m2": 19.4}, "ground_state": {"method": "r²SCAN", "program": "dft", "energy_above_hull_meV_per_atom": 0, "magnetic_order": "none"}, "notes_on_the_results": {"notes": ["The plasma frequency is 3.39 eV in the ab plane and 4.77 along c, with a root mean square of 3.91. On their own k-mesh, these sums have 0.80 states per eV and atom at the Fermi level.", "The resistivity times λ is 19.4 × 10⁻¹⁶ Ω m² in the ab plane and 9.19 along c, with a harmonic mean of 14.2."]}, "run_times": {"this_property": ["r²SCAN single point with band energies (9 atoms, 250 k-points, bands at 56 k-points): 24 s on 4 vCPUs (AMD EPYC).", "r²SCAN single point with band energies, 6 runs (9 atoms, 250 k-points): from 12 s (bands at 126 k-points) to 24 s (bands at 833 k-points) on 16 vCPUs (AMD EPYC), summing to 1.7 min.", "BoltzTraP2, band interpolation and Boltzmann transport, 4 runs (9 atoms, 6 bands): from 5 s (56 irreducible k-points) to 11 s (833 irreducible k-points) on 4 vCPUs (AMD EPYC), summing to 30 s.", "Together these used 31 vCPU-minutes."]}}